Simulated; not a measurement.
{"formula": "Li2IrSi3", "space_group": "P6_3/mmc", "property": "relaxed structure and formation energy", "method": {"name": "r²SCAN", "program": "dft", "known_error": "On alloys and other crystals with few anions or none in our tests, it missed measured formation enthalpies by 0.05 eV per atom and volumes by 1.5% on average. Its competing phases and elements may have used one too. Put on one zero, their energies agreed within 0.13 meV per atom in nine of ten, but about one magnetic run in fifty ended in another state."}, "notes": ["A learned potential took the relaxation's first steps, and DFT finished it. No distortion of lower symmetry was looked for, except any that an order of spins or orbitals brings, so the crystal may be unstable against one.", "The values with spin–orbit coupling rest on a further run, with no atom moved. All the others leave it out.", "The hull is built from a list of measured and predicted phases of these elements, in the same method. Most of those were relaxed by a learned potential and then loosely by DFT, which in a few left the potential's cell as it was.", "In our tests the cohesive energies of 22 transition metals missed by 0.4 eV per atom on average, and a compound carries its elements' errors in proportion.", "The states at the Fermi level are averaged over about 0.1 eV.", "The formation energy is relative to bcc Li, fcc Ir and diamond Si.", "Our list of phases has no other structure of this formula, so none was compared."], "values": {"formation_energy_eV_per_atom": -0.512, "energy_above_hull_meV_per_atom": 0, "cohesive_energy_eV_per_atom": 4.56, "band_gap_eV": 0.0, "states_at_fermi_level_per_eV_per_atom": 0.24, "unenhanced_sommerfeld_coefficient_mJ_per_K2_per_mol_of_atoms": 0.57, "density_g_per_cm3": 5.7, "volume_Å3_per_atom": 14.1, "magnetic_order": "none", "formation_energy_with_spin_orbit_eV_per_atom": -0.509, "band_gap_with_spin_orbit_eV": 0.0, "states_at_fermi_level_with_spin_orbit_per_eV_per_atom": 0.26, "dimensions_of_bonding": 3, "is_polar": false, "nearest_neighbours_Å": {"Si–Si": 2.43, "Ir–Si": 2.46, "Li–Si": 2.8}, "neighbours": {"Li": "9 Si (3 at 2.80 and 6 at 2.91 Å), 3 Ir at 2.91 Å and 4 Li at 3.02 Å", "Ir": "6 Si at 2.46 Å and 6 Li at 2.91 Å", "Si": "4 Si (2 at 2.43 and 2 at 2.56 Å), 2 Ir at 2.46 Å and 6 Li (2 at 2.80 and 4 at 2.91 Å)"}, "shortest_distances_of_other_pairs_Å": {"Ir–Ir": 3.93}, "lowest_mixture_of_other_formulas": [{"formula": "Li2IrSi2", "space_group": "R-3m", "share_of_atoms": 0.833, "formation_energy_eV_per_atom": -0.583, "structure_is_by_analogy": true}, {"formula": "Si", "share_of_atoms": 0.167}], "energy_above_that_mixture_meV_per_atom": -27}, "measured": ["Measured on Li2IrSi3 (trigonal, P31c): Sommerfeld coefficient 0.883 mJ/(K²·mol of atoms) (specific heat).", "Measured on Li2IrSi3 (phase not stated): band gap 0 eV (a metal, no gap)."], "structure": {"cell": {"a": 4.983, "c": 7.87}, "sites": [["Li", "4f", "1/3", "2/3", 0.0582], ["Ir", "2a", 0, 0, 0], ["Si", "6h", 0.829, 0.658, 0.25]], "relaxed_in": "r²SCAN", "before_relaxation": {"source": "a calculated one from the Open Quantum Materials Database", "space_group": "P6_3/mmc", "cell": {"a": 4.993, "c": 7.898}, "sites": [["Li", "4f", "1/3", "2/3", 0.0592], ["Ir", "2a", 0, 0, 0], ["Si", "6h", 0.8284, 0.6568, 0.25]]}}, "notes_on_the_results": {"notes": ["The relaxed crystal is itself among the listed phases, one from OQMD.", "No lower state came from starting with parallel or opposed spins."]}, "run_times": {"relaxation_and_ground_state": ["The learned potential PET-MAD, first guess at the structure, which DFT may not use (12 atoms): 12 s on 4 vCPUs (Intel Xeon).", "r²SCAN single point, 9 runs: from 4 s (12 atoms, 240 k-points, light settings) to 33 s (24 atoms, 120 k-points, spin-polarised, light settings) on 4 vCPUs, summing to 95 s.", "r²SCAN single point, 2 runs (24 atoms, spin-polarised, light settings): 4 s (147 k-points) and 11 s (120 k-points) on 16 vCPUs (AMD EPYC).", "r²SCAN relaxation (12 atoms, 320 k-points, 5 steps): 10 s on 4 vCPUs (Intel Xeon 6975P-C).", "r²SCAN single point with band energies (12 atoms, 320 k-points, bands at 129 k-points): 29 s on 4 vCPUs (Intel Xeon Platinum 8259CL).", "r²SCAN single point with density of states (12 atoms, 144 k-points, 1,152-point k-mesh for the density of states): 9 s on 4 vCPUs (AMD EPYC 9R14).", "r²SCAN+SOC single point with density of states (12 atoms, 144 k-points, 1,152-point k-mesh for the density of states): 59 s on 4 vCPUs (Intel Xeon Platinum 8175M).", "Together these used 18 vCPU-minutes."]}}